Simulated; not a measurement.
{"formula": "Y2GaSi", "space_group": "Amm2", "property": "magnetic ground state among collinear orders", "method": {"name": "r²SCAN", "program": "dft", "known_error": "On metals with no moment on V to Ni or in an f shell in our tests, it told rightly whether a magnet has a net moment or is an antiferromagnet in 4 of 7, gave moments to 7 of 18 that have no magnetic order, and made weak magnets' moments several times too large. Its competing phases and elements may have used one too. Put on one zero, their energies agreed within 0.13 meV per atom in nine of ten, but about one magnetic run in fifty ended in another state."}, "notes": ["The moments are spins alone, and a site's is that within a sphere whose radius is about 0.4 of its atom's shortest bond.", "A label such as Y1 counts that element's sites, in the structure's order."], "caution": "Some of these results are doubtful; see the notes after them.", "values": {"magnetic_order": "antiferromagnetic", "kind_of_order_is_decided_in_this_method": true, "net_moment_μB_per_formula_unit": 0.0, "site_moments_μB": {"Y1": [0.11, -0.11], "Y2": [0.11, -0.11]}, "list_of_orders": [{"order": "the ground state's order", "energy_meV_per_magnetic_atom": -12.5}, {"order": "parallel spins", "energy_meV_per_magnetic_atom": -4.6}, {"order": "no moments", "energy_meV_per_magnetic_atom": 0}]}, "structure": {"cell": {"a": 3.945, "b": 4.298, "c": 10.751}, "sites": [["Y", "2a", 0, 0, 0], ["Y", "2b", 0.5, 0, 0.2826], ["Ga", "2a", 0, 0, 0.7148], ["Si", "2b", 0.5, 0, 0.5674]], "relaxed_in": "r²SCAN", "starting_structure": "a calculated one from the Open Quantum Materials Database"}, "ground_state": {"method": "r²SCAN", "program": "dft", "energy_above_hull_meV_per_atom": 0}, "notes_on_the_results": {"notes": ["By their coarse meshes of k-points, the list's energies can be several meV off.", "Spins are opposed in all of the Y1–Y2 pairs at 3.62 Å and in none at 3.74 Å. The spins form alternating (012) layers, 1.7 Å apart. Only some starts reach its moments, and DFT often gives such a metal moments that the real one lacks, so this one's may not be real.", "This is the lowest state found from eight collinear starts. The list's distances and energies, per Y, are from rougher runs with fewer k-points, on the structure relaxed from parallel spins. With the two compared states relaxed and with the full k-points, this state lies 12.8 meV per Y below the state without moments."]}}